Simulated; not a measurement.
{"formula": "C4H8CuN2O4", "space_group": "P2_1/c", "property": "effective masses", "method": {"name": "r²SCAN+rVV10 without spin–orbit coupling or phonons, as the bare bands' conductivity masses, averaged over each edge's carriers at 300 K", "program": "The DFT code and BoltzTraP2 26.3.1"}, "notes": ["A carrier's mass is the harmonic mean over directions.", "The distance to the next band is the least at one k-point, among the states within 0.1 eV of the edge.", "A density-of-states mass is that of one band with both spins which would hold as many carriers.", "The moments are held in their order, which a real crystal may have lost at 300 K. Another order, even of nearly the same energy, can halve or double a heavy mass.", "Values are capped at 50 mₑ. A heavier mass is only rough, and the interpolation's noise can make it far too light.", "Coordinates of k are in the reciprocal axes of the conventional cell.", "The remaining notes are on the crystal's structure and ground state.", "r²SCAN binds monovalent Cu in oxides too weakly against divalent Cu and the metal, by about 0.1 eV for each Cu atom in our test against measurement. So it makes Cu₂O unstable against CuO and Cu, though the real one is stable.", "Without a U, the gap in r²SCAN+rVV10 of a compound with moments on an open d shell can be several times too narrow.", "r²SCAN+rVV10 can choose the wrong magnetic order, or give one to a crystal that really has none."], "caution": "Some of these results are doubtful; see the notes after them.", "values": {"electron_mass_mₑ": 23, "electron_masses_by_direction_mₑ": {"at 19° from c": 14, "along b": 19, "at 19° from the normal to the bc plane": "over 50"}, "electron_density_of_states_mass_mₑ": 9.0, "effective_density_of_conduction_states_at_300_K_per_cm3": 6.8e+20, "conduction_bottom_at": "zone-boundary point k = (0, 0.5, 0)", "distance_to_the_next_conduction_band_of_its_spin_eV": 0.0, "distance_to_the_conduction_bottom_of_the_other_spin_eV": 0.04, "hole_mass_mₑ": 13, "hole_masses_by_direction_mₑ": {"along b": 6.0, "along [10−1]": 21, "at 23° from [101]": "over 50"}, "hole_density_of_states_mass_mₑ": 5.3, "effective_density_of_valence_states_at_300_K_per_cm3": 3.1e+20, "valence_top_at": "Γ", "distance_to_the_next_valence_band_of_its_spin_eV": 0.01, "distance_to_the_valence_top_of_the_other_spin_eV": 0.08}, "structure": {"cell": {"a": 9.307, "b": 5.038, "c": 13.984, "beta": 112.25}, "sites": [["N", "4e", 0.2265, 0.2207, 0.3425], ["N", "4e", 0.2407, 0.7154, 0.1261], ["H", "4e", 0.1175, 0.2404, 0.9521], ["H", "4e", 0.1426, 0.0826, 0.3078], ["H", "4e", 0.1384, 0.7212, 0.0633], ["H", "4e", 0.2893, 0.0545, 0.9776], ["H", "4e", 0.2622, 0.5966, 0.6553], ["H", "4e", 0.326, 0.1139, 0.3774], ["H", "4e", 0.3287, 0.6205, 0.0099], ["H", "4e", 0.4596, 0.7167, 0.6188], ["Cu", "4e", 0.2311, 0.0353, 0.7325], ["C", "4e", 0.0909, 0.6198, 0.3644], ["C", "4e", 0.1831, 0.1246, 0.9164], ["C", "4e", 0.3676, 0.6343, 0.0938], ["C", "4e", 0.4358, 0.133, 0.6383], ["O", "4e", 0.0143, 0.7442, 0.4057], ["O", "4e", 0.1013, 0.6908, 0.2791], ["O", "4e", 0.3728, 0.2536, 0.6936], ["O", "4e", 0.4553, 0.7246, 0.8817]], "relaxed_in": "r²SCAN+rVV10", "starting_structure": "a measured one from the Crystallography Open Database"}, "ground_state": {"method": "r²SCAN+rVV10", "program": "dft", "energy_above_hull_meV_per_atom": 133, "magnetic_order": "ferrimagnetic", "kind_of_order_is_decided_in_this_method": false}, "notes_on_the_results": {"notes": ["Electrons, whose edge lies at the zone-boundary point k = (0, 0.5, 0): 14.3 mₑ at 19° from c, 18.9 along b and 180 at 19° from the normal to the bc plane, with a harmonic mean of 23.3. Their density-of-states mass, that of one band with both spins which would hold as many carriers as all their valleys do, is 9.01 mₑ. At the edge's own wavevector, the next band of its spin lies 0.04 eV higher. Among the states within 0.1 eV of the edge, that vertical distance falls to zero. The other spin's edge lies about 0.04 eV higher.", "Holes, whose edge lies at Γ: 5.96 mₑ along b, 20.8 along [10−1] and 64 at 23° from [101], with a harmonic mean of 13.0. Their density-of-states mass, that of one band with both spins which would hold as many carriers as all their valleys do, is 5.29 mₑ. At the edge's own wavevector, the next band of its spin lies 0.05 eV lower. Among the states within 0.1 eV of the edge, that vertical distance falls to about 0.01 eV. The other spin's edge lies about 0.08 eV lower.", "The gap of these bands, 1.73 eV, is well under HSE06's, 4.04, but HSE06 can overstate the gaps of such compounds, so either may be the nearer.", "The remaining notes are on the crystal's structure and ground state.", "Its volume ends 5% smaller than in the measured structure from which it began. The calculation leaves out thermal and zero-point expansion.", "The magnetic order is undecided, since the lowest states are too close to rank with confidence.", "The gap depends on the order: in r²SCAN+rVV10 and on the same k-points, another state, with opposed spins and no net moment, has a gap that is 0.08 eV wider."], "on_the_method": {"known_error": "We have no test on magnets or on crystals of molecules or on bands as narrow as its electrons' and holes', whose masses depend strongly on the functional, and whose real carriers often hop as small polarons."}}, "run_times": {"this_property": ["r²SCAN+rVV10 single point with band energies, 5 runs (76 atoms, 60 k-points, spin-polarised): from 2.0 min (bands at 50 k-points) to 10 min (bands at 250 k-points) on 16 vCPUs (Intel Xeon), summing to 31 min.", "BoltzTraP2, band interpolation and Boltzmann transport (76 atoms, 8 bands, 267 irreducible k-points): 6 s on 4 vCPUs (AMD EPYC).", "Together these used 8.4 vCPU-hours."]}}